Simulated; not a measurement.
{"formula": "CsNa2Au3Sb2", "space_group": "R-3m", "property": "orbital make-up of the electronic states", "method": {"name": "r²SCAN+rVV10, with Löwdin's projections of the states", "program": "our DFT code", "known_error": "In our tests on 61 crystals, our DFT code and VASP agreed within 0.05 eV on a centre and 1 point on a share nine times in ten, but another choice of orbitals often changes a share by 10 to 60% of itself, and typically moves a centre by 0.1 eV, or by 0.3 for an early metal's d and 0.7 for a metal's p."}, "notes": ["Our DFT code projects the states on free atoms' orbitals, made orthogonal by Löwdin's method, and our own script averages over energy, so counts and shares are approximate.", "A shell's centre is the mean energy of the middle 80% of its filled states, over all its element's atoms, and its marks are the means around their 10% and 90% points. Its count includes its share of the bonds, so a formally empty shell has one too.", "Energies are from the valence-band top, and states are counted down to −12 eV, or −17 for Cs 5p, Sb 5s and Sb 5p. A shell may have gaps between its marks, so its centre is a mean and needn't be a level. Weight in a distant band can pull a mark far out, and the centre too.", "The shares of the highest filled and the lowest empty state are means over any states that are degenerate with them. Those within 0.3 eV can differ, since a flatter band nearby can outweigh that state.", "The empty d shell of Cs isn't projected on, so the other atoms' shares take in part of that weight.", "These states are calculated without spin–orbit coupling, which would split Au 5d, Cs 5p and Sb 5p, and could mix or swap the make-up of the band edges.", "The remaining notes are on the crystal's structure and ground state.", "The ground state's two gaps alone don't show whether spin–orbit coupling has inverted the bands.", "Without spin–orbit coupling, a narrow gap in r²SCAN+rVV10 of a compound of Sb, Te, Hg or Tl can be too wide as well as too narrow.", "With spin–orbit coupling a gap in r²SCAN+rVV10 is usually too narrow, unless the bands are inverted, so it needn't be nearer the real one than the gap without."], "caution": "Some of these results are doubtful; see the notes after them.", "structure": {"cell": {"a": 5.943, "c": 21.795}, "sites": [["Cs", "3a", 0, 0, 0], ["Na", "6c", 0, 0, 0.4246], ["Au", "9d", 0.5, 0, 0.5], ["Sb", "6c", 0, 0, 0.2616]], "relaxed_in": "r²SCAN+rVV10", "starting_structure": "a calculated one, made by putting other elements into a structure from the Materials Project or the Crystallography Open Database and relaxing it with the learned potential PET-OMat"}, "values": {"filled_shells": {"Cs 5p": {"electrons_per_atom": 6.0, "centre_eV": -9.21, "lower_mark_eV": -9.7, "upper_mark_eV": -8.5}, "Au 5d": {"electrons_per_atom": 9.8, "centre_eV": -4.29, "lower_mark_eV": -5.6, "upper_mark_eV": -2.9}, "Sb 5s": {"electrons_per_atom": 1.7, "centre_eV": -9.12, "lower_mark_eV": -10.6, "upper_mark_eV": -4.4}, "Sb 5p": {"electrons_per_atom": 4.1, "centre_eV": -2.28, "lower_mark_eV": -5.5, "upper_mark_eV": -0.8}}, "shares_within_0.3_eV_of_the_valence_band_top_percent": {"Sb 5p": 43, "Au 5d": 32, "the rest": 24}, "shares_within_0.3_eV_of_the_conduction_band_bottom_percent": {"Sb 5p": 11, "Au 5d": 3, "Sb 5s": 1, "the rest": 85}, "shares_of_the_highest_filled_state_percent": {"Sb 5p": 42, "Au 5d": 35, "the rest": 23}, "shares_of_the_lowest_empty_state_percent": {"Sb 5p": 7, "Au 5d": 3, "the rest": 90}}, "ground_state": {"method": "r²SCAN+rVV10", "program": "our DFT code", "energy_above_hull_meV_per_atom": 16, "magnetic_order": "none"}, "notes_on_the_results": {"notes": ["The highest energy at which Cs 5p holds most of the states is −8.74 eV, with no empty range between that and the next filled states.", "The rest of the states lies in shells that aren't named, such as most elements' outer s, or in no orbital, as between the atoms. At the conduction-band bottom it is so large that the named shells are a poor description. Most metals' empty p shells aren't projected on, so their neighbours' counts and shares take in part of that weight."]}, "run_times": {"this_property": ["Our DFT code, r²SCAN+rVV10 single point with density of states (8 atoms, 6×6×6 k-mesh, 11×11×11 k-mesh for the density of states): 27 s on 16 vCPUs (Intel Xeon)."]}}